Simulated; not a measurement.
{"property": "capture of carriers at a defect's level", "host": "germanium", "formula": "Ge", "space_group": "Fd-3m", "defect": "P on a site of Ge next to a vacancy of Ge", "symbol": "P_Ge–v_Ge", "level": "(0/-1)", "series": ["Capture at the levels of P_Ge–v_Ge in germanium", "Capture at the (0/-1) level of P_Ge in germanium, alone and with a neighbouring defect", "Capture at the (0/-1) level of v_Ge in germanium, alone and with a neighbouring defect"], "method": "Every value is calculated by DFT, and not measured, in our plane-wave PAW DFT code. Each is under its method's name: the screened hybrid HSE06; DD-r²SCAN, which is r²SCAN with a share of 1/ε∞ = 0.065 of unscreened exact exchange; the middle-range hybrid HISS; or plain r²SCAN, whose gap is too narrow. The cell has 216 sites, on the measured lattice (at 298 K, doi:10.1107/S0021889875010965), with a shifted 2×2×2 k-mesh and smooth cutoffs centred on 360 eV (HSE06 and HISS) and 390 eV (DD-r²SCAN and r²SCAN). The defect's runs and the band edges take large frozen cores for Ge. Each charge's start came from a search of many sites, shapes and spins in r²SCAN and HSE06, on an earlier build. HSE06 relaxed those starts. To find two states that a downhill path joins, one charge's structure is then given the other charge and relaxed. Each method relaxed both states at those spins, and followed each along the line through the minima, with closed shells kept unpolarised. Lower electronic states were searched for at both minima's structures, and not at the other points. The points take a looser SCF tolerance than the default, which moved a test's energy by under 0.2 meV. Where the carrier leaves its orbital on the defect, the difference of the two curves is extended as a straight line. Levels have Kumagai and Oba's correction (Phys. Rev. B 89, 195205), and count from that method's own band edges. Cross-sections follow Alkauskas, Yan and Van de Walle (Phys. Rev. B 90, 075202), on each method's anharmonic curves. All take HSE06's electron–phonon coupling with the bands within 26 meV of the edge, uncorrected for the cell's charge, and a point charge's Sommerfeld factor at HSE06's harmonic mean mass. That analysis is by our own code. There is no spin–orbit coupling, dispersion term, vibrational entropy or narrowing of the gap by vibrations.", "lab_check": {"result": "This kind missed most of the marks that were set before it was compared with measurements. Only its levels passed. The figures are HSE06's, mostly for Si, Ge and GaN, and no gate oxide or silicon nitride was checked.", "levels": "Passed in HSE06 and DD-r²SCAN, and missed in the other two. 55 of 57 were found, and missed by 0.13 eV on average (10% of the gap), and by up to 0.67. DD-r²SCAN's missed by 0.13, HISS's by 0.18 and r²SCAN's by 0.28. Differences within a host missed by 0.14 eV, which is 90% of their mean size, though those over 0.2 eV had the right sign in 93% of pairs. The only three in oxides (Ga₂O₃ and ZnO) were all about 0.4 eV too shallow (34 to 71% of their depth). HSE06's gaps of GaN and AlN are 8% too narrow, and the other hybrids' 5 to 16% too wide. Oxides' gaps may be further off.", "relaxation_energies": "Missed. 20 were too large by 0.17 eV on average (53% of the measured mean), as an offset and not a factor, and the other hybrids' were larger still. In GaN about 0.07 eV of that comes from how the measured ones are defined. Changes within a host were good to 28%, and those over 0.1 eV had the right sign in 96% of pairs. Ten phonon energies were 37% too low, largely as they leave out the ions beyond the cell.", "light": "Missed. All 16 energies were too low, by 0.45 eV on average (17%; DD-r²SCAN's missed by 12% and HISS's by 11%) and by up to 1.3 in ZnO, though changes over 0.2 eV within a host all had the right sign. Ten widths in GaN were within 11% on average, but their order was unreliable.", "cross_sections": "Missed badly. 30 of 44 got a value. The 16 that release under three times their relaxation energy were off by a median factor of 10, and by up to 10⁵. The other 14 were off by a median factor of about 6,000, and by up to 10¹⁰ or more, nearly all too low, as were all 7 at attractive centres.", "barriers": "Missed. The cross-sections' own had a value for only 11, which missed by 0.02 eV on average, or as much as their size. Of the 16 classical barriers on the curves, 8 were under 0.1 eV, and the rest were 0.12 to 2.3 eV. So a high barrier or a small cross-section here doesn't show that the real capture is slow."}, "known_error": "A random sample, of 69 levels of 25 defects, was repeated in HSE06 in a cell about twice as large, at one k-point. In gaps over 2 eV the levels moved by 0.3% of the gap on average, the relaxation energies by 1.5% of their mean and the barriers by 5% of theirs. In narrower gaps those were 1.3%, 7% and 27%, the last mostly in a few cases. Cross-sections typically moved under twofold, but at worst by over 10⁵ (in Ge). By the later, fuller set of those repeats, about one in nine distances between the minima, and one in seven Huang–Rhys factors, moved by 10% or more. Searching 26 crossings in all coordinates changed their barriers by about 20% of their mean, and lowered 5 by over 0.1 eV. In a small cell, VASP's HSE06 repeated 172 sums of the two relaxation energies to 0.3% of their mean in the wider gaps, and to 0.5% in the narrower. In one more it ended in another electronic state, and was 55% higher. A barrier that rests on an extended curve is rough. Searching 61 defects again, with three times the random moves, found a lower state at 7 of their 183 stable charges (4%).", "definitions": "Q is the mass-weighted distance along the straight line from the higher charge's minimum (x = 0) to the lower's (x = 1). A charge's relaxation energy is its energy at the other's structure above its own minimum. Its phonon energy is from the cell's curvature along Q about that minimum, and its Huang–Rhys factor counts the phonons in its relaxation. A barrier on the curves is the least classical energy at which the two states meet, with the carrier at its band's edge. Tunnelling or a crossing off the line can make a real activation energy far lower, and a repulsive centre's field adds to it. Marcus's is (released − λ)²/4λ, for the mean relaxation energy λ, where the two are within twofold. A capture is inverted if it releases more than the final charge's relaxation energy. Light's energies are vertical ones, between the level and that band's edge. They're given where they lie in the gap and both charges keep the carrier on the defect, and don't show that it glows. A width is at half height, for a Gaussian. It takes one vibration along the line for all those in the cell, and so is narrower than they would give wherever soft and stiff ones both take part. A cross-section is for direct capture by many phonons alone, into one final structure, and is the coefficient over √(3kT/m), with the density-of-states mass. It leaves out capture through excited or hydrogen-like states, other vibrations, Auger capture and light, so a real one can be far larger. The carrier is taken to be in its band, though many oxides trap holes by themselves. A host's atom between the sites, with an empty site beside it, has sometimes just swung aside by about 1 Å, with its bonds whole. A small v is a vacancy.", "notes_with_values_in_HSE06_unless_they_name_another_method": ["Some of these results are doubtful; see the notes after them."], "band_gap_eV": {"HSE06": 0.79, "DD-r²SCAN": 0.7, "HISS": 1.06, "r²SCAN": 0.45}, "level_above_valence_band_eV": {"HSE06": 0.16, "DD-r²SCAN": 0.16, "HISS": 0.4}, "distance_between_the_minima_u½Å": {"HSE06": 2.85, "DD-r²SCAN": 2.49, "HISS": 3.52}, "longest_move_of_an_atom_Å": {"HSE06": 0.23, "DD-r²SCAN": 0.21, "HISS": 0.32}, "states": [{"charge": 0, "net_spin_μB": 1, "structure_in_HSE06": "One P lies on a 4-fold site of Ge, with 3 Ge at 2.37 to 2.38 Å. A 4-fold site of Ge is empty, 2.36 Å from the P.", "relaxation_energy_eV": {"HSE06": 0.09, "DD-r²SCAN": 0.06, "HISS": 0.2}, "phonon_energy_meV": {"HSE06": 11, "DD-r²SCAN": 11, "HISS": 12}, "Huang_Rhys_factor": {"HSE06": 8.0, "DD-r²SCAN": 5.7, "HISS": 17.0}}, {"charge": -1, "net_spin_μB": 0, "structure_in_HSE06": "One P lies on a 4-fold site of Ge, with 3 Ge at 2.37 to 2.38 Å. A 4-fold site of Ge is empty, 2.36 Å from the P.", "relaxation_energy_eV": {"HSE06": 0.14, "DD-r²SCAN": 0.1, "HISS": 0.24}, "phonon_energy_meV": {"HSE06": 13, "DD-r²SCAN": 13, "HISS": 14}, "Huang_Rhys_factor": {"HSE06": 11.0, "DD-r²SCAN": 8.0, "HISS": 17.0}}], "electron_capture": {"reaction": "P_Ge–v_Ge(0) + e⁻ → P_Ge–v_Ge(-1)", "centre": "neutral", "energy_released_eV": {"HSE06": 0.63, "DD-r²SCAN": 0.54, "HISS": 0.66}, "barrier_rests_on_an_extended_curve_in": "DD-r²SCAN", "barrier_on_the_curves_eV": {"HSE06": "not found, as the level stops moving", "DD-r²SCAN": "0.5 to over 2.5, by where the extension begins", "HISS": "not found, as the level stops moving"}, "Marcus's_barrier_eV": {"HSE06": 0.57, "DD-r²SCAN": 0.66, "HISS": 0.22}, "emitted_light_eV": {"HSE06": 0.49, "DD-r²SCAN": 0.44, "HISS": 0.42}, "its_width_at_0_K_eV": {"HSE06": 0.09, "DD-r²SCAN": 0.08, "HISS": 0.11}, "absorbed_light_that_frees_the_carrier_eV": {"HSE06": 0.71, "DD-r²SCAN": 0.6, "HISS": 0.87}, "no_cross_section": "The curves give none."}, "hole_capture": {"reaction": "P_Ge–v_Ge(-1) + h⁺ → P_Ge–v_Ge(0)", "centre": "attractive", "energy_released_eV": {"HSE06": 0.16, "DD-r²SCAN": 0.16, "HISS": 0.4}, "barrier_rests_on_an_extended_curve_in": "HSE06, DD-r²SCAN and HISS", "barrier_on_the_curves_eV": {"HSE06": 0.05, "DD-r²SCAN": 0.11, "HISS": 0.08}, "Marcus's_barrier_eV": {"HSE06": 0.01, "DD-r²SCAN": 0.02, "HISS": 0.03}, "emitted_light_eV": {"HSE06": 0.08, "DD-r²SCAN": 0.1, "HISS": 0.2}, "its_width_at_0_K_eV": {"HSE06": 0.05, "DD-r²SCAN": 0.04, "HISS": 0.1}, "absorbed_light_that_frees_the_carrier_eV": {"HSE06": 0.31, "DD-r²SCAN": 0.26, "HISS": 0.64}, "doubts_on_the_cross_section": "A value over 1.1e-13 cm² passes what s-wave scattering allows at 300 K, so it only shows that the capture is very fast.", "direct_multiphonon_cross_section_at_300_K_cm²": {"HSE06": 2.6e-13, "DD-r²SCAN": 4.7e-14, "HISS": 5.6e-14}, "its_range_among_the_hybrids_in_decades": 0.7, "in_HSE06": {"coupling_eV_per_u½Å": 0.032, "coupling_taken_at": "P_Ge–v_Ge(0)", "Sommerfeld_factor_at_300_K": 3.2, "coefficient_at_300_K_cm³_per_s": 4.9e-06, "cross_section_cm²": {"150 K": 2e-13, "450 K": 2.6e-13}, "its_activation_energy_near_300_K_eV": 0.0}}, "agreement_between_methods": {"the_level_lies": {"in the gap's lower half": "HSE06, DD-r²SCAN and HISS"}, "the_electron's_capture_is": {"inverted": "HSE06, DD-r²SCAN and HISS"}, "the_hole's_capture_is": {"inverted": "HSE06, DD-r²SCAN and HISS"}, "range_of_λ_among_the_hybrids_as_percent_of_its_mean": 103}, "atoms_in_HSE06": {"orbital_that_takes_the_carrier": "By Löwdin's projections at x = 0.5 and one k-point, which can make like atoms differ, it has 24% on Ge3 (mostly p) and 9% on Ge2 (mostly p), and 25% on the half of the atoms that is furthest from the defect.", "bonds_and_near_distances_that_change_most_Å_from_0_to_-1": ["Ge3–P1 3.794 → 3.603", "Ge1–Ge3 3.509 → 3.329", "Ge2–Ge3 3.511 → 3.334", "Ge3–Ge11 2.459 → 2.491", "Ge3–Ge9 2.475 → 2.499", "Ge10–Ge3 2.474 → 2.498", "Ge1–Ge7 2.571 → 2.590", "Ge2–Ge8 2.571 → 2.590", "Ge10–Ge12 2.470 → 2.456"], "shortest_distances_between_a_vacancy's_neighbours_Å": ["Ge–Ge 3.07 → 2.97 (4.00 in the perfect crystal)", "Ge–Ge 3.51 → 3.33 (4.00 in the perfect crystal)", "Ge–Ge 3.51 → 3.33 (4.00 in the perfect crystal)", "Ge–P 3.68 → 3.65 (4.00 in the perfect crystal)", "Ge–P 3.68 → 3.65 (4.00 in the perfect crystal)", "Ge–P 3.79 → 3.60 (4.00 in the perfect crystal)"], "columns": "atom | place at x = 0, in Å from the defect's middle | move to x = 1, in Å | moments at x = 0 and 1, in μB", "nearest_atoms": ["P1 | -0.68 0.69 0.68 | 0.00 -0.01 0.00 | 0.01 0.00", "Ge1 | -0.37 -2.02 -1.81 | 0.02 -0.02 0.06 | 0.04 0.00", "Ge2 | 1.80 -2.02 0.37 | -0.06 -0.02 -0.02 | 0.04 0.00", "Ge3 | 2.00 0.57 -2.00 | -0.14 -0.11 0.14 | 0.33 0.00", "Ge4 | 0.56 2.12 2.11 | 0.01 0.00 -0.02 | 0.00 0.00", "Ge5 | -2.11 2.12 -0.56 | 0.02 0.00 -0.01 | 0.00 0.00", "Ge6 | -2.11 -0.56 2.11 | 0.00 -0.01 0.00 | 0.01 0.00", "Ge7 | -1.96 -0.70 -3.34 | 0.03 0.00 0.02 | 0.00 0.00", "Ge8 | 3.34 -0.70 1.96 | -0.02 0.00 -0.03 | 0.00 0.00", "Ge9 | 3.46 2.10 -0.71 | -0.03 -0.02 -0.08 | 0.04 0.00", "Ge10 | 0.71 2.10 -3.46 | 0.08 -0.02 0.03 | 0.04 0.00", "Ge11 | 3.50 -0.69 -3.50 | -0.04 0.09 0.04 | 0.04 0.00", "Ge12 | 2.10 3.54 -4.90 | 0.00 0.01 0.00 | 0.04 0.00"]}, "curves_in_HSE06": {"columns": "x | Q in u½Å | the cell's energy in eV above its own minimum, of P_Ge–v_Ge(0) | of P_Ge–v_Ge(-1). Brackets mark a point that the curve leaves out, as one charge's electrons are changing their state there or before it, and a dash one that wasn't obtained.", "points": ["-4.90 | -13.99 | 2.608 | –", "-3.58 | -10.22 | 1.214 | –", "-2.26 | -6.46 | 0.445 | (0.854)", "-1.13 | -3.23 | 0.153 | (0.455)", "0.00 | 0.00 | 0.000 | 0.141", "0.25 | 0.71 | 0.007 | 0.084", "0.50 | 1.43 | 0.027 | 0.039", "0.75 | 2.14 | 0.055 | 0.010", "1.00 | 2.85 | 0.088 | 0.000", "1.94 | 5.54 | (0.319) | 0.150", "2.88 | 8.21 | (0.777) | 0.591", "3.93 | 11.20 | – | 1.355", "5.23 | 14.91 | – | 2.513"]}, "host_crystal": {"primitive_cell_Å": ["0.0000 2.8289 -2.8289", "-2.8285 -2.8288 0.0000", "0.0000 2.8289 2.8289"], "supercell_matrix": [[3, 6, 3], [3, 0, 3], [3, 0, -3]], "nearest_image_Å": 17, "means_over_directions_in_HSE06": {"optical_permittivity": 15.36, "static_permittivity": 15.4}, "masses_of_one_band_and_valley_in_HSE06": {"electron": {"density_of_states": 0.21, "harmonic_mean": 0.12}, "hole": {"density_of_states": 0.39, "harmonic_mean": 0.077}}}, "notes_on_the_results": {"notes_with_values_in_HSE06_unless_they_name_another_method": ["In the search for starts P_Ge–v_Ge(-1) had another spin within 0.1 eV, so its spin is undecided.", "At the other charge's structure P_Ge–v_Ge(-1) has a lower electronic state than the one whose values are given: by 0.15 eV in HISS (net spin 0 μB).", "In HSE06 and HISS the level stops moving along the line before it reaches the conduction band. An excited state, which an extended curve may follow, or other motions could still take it there, so this doesn't show that electrons are captured slowly.", "In HSE06 and DD-r²SCAN part of the carrier's orbital lies far from the defect's middle, so its values may depend on the cell's size.", "In DD-r²SCAN the range of the electron's barrier includes an extension from a point at which two orbitals seem to mix, which tends to be too high.", "In r²SCAN a carrier spread over the cell on relaxing, so there are no values."]}, "run_times": ["HSE06 relaxation and search for lower electronic states in our DFT code, 3 runs (215 atoms): 34 to 50 s each on one H100.", "HSE06 in our DFT code: both charges' relaxations, the points of both curves, and the searches for lower electronic states (215 atoms): 438 s on one H100.", "HSE06 relaxation of the perfect supercell, and band edges in the primitive cell, in our DFT code (216 atoms): 15 s on one H100.", "HSE06 electron–phonon couplings with the band edges in our DFT code (215 atoms): 172 s on one H100.", "DD-r²SCAN in our DFT code: both charges' relaxations, the points of both curves, and the searches for lower electronic states (215 atoms): 586 s on one H100.", "DD-r²SCAN relaxation of the perfect supercell, and band edges in the primitive cell, in our DFT code (216 atoms): 21 s on one H200.", "HISS in our DFT code: both charges' relaxations, the points of both curves, and the searches for lower electronic states (215 atoms): 417 s on one H100.", "HISS relaxation of the perfect supercell, and band edges in the primitive cell, in our DFT code (216 atoms): 36 s on one H200.", "r²SCAN in our DFT code: both charges' relaxations, the points of both curves, and the searches for lower electronic states (215 atoms): 4,218 s on 32 vCPUs (AMD EPYC 9755).", "r²SCAN relaxation of the perfect supercell, and band edges in the primitive cell, in our DFT code (216 atoms): 46 s on 32 vCPUs (AMD EPYC)."]}